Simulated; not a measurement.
{"formula": "C4H13NO6P2Zn", "space_group": "P-1", "property": "band gap", "method": {"name": "HSE06, without phonons or spin–orbit coupling, but for the values that name the coupling", "program": "dft"}, "notes": ["HSE06's band edges were sought on its k-mesh, at points where the ground state's bands lie at or near their edges, and where its own levels pointed to a narrower gap. So a place that symmetry doesn't fix is usually taken from those bands, and is only rough.", "Coordinates of k are in the reciprocal axes of the conventional cell."], "values": {"band_gap_eV": 6.91, "gap_type": "indirect", "valence_top_at": "near k = (0.5, 0.16, −0.21)", "conduction_bottom_at": "Γ", "least_direct_gap_eV": 7.08, "least_direct_gap_at": "Γ", "band_gap_with_spin_orbit_eV": 6.91}, "structure": {"cell": {"a": 4.802, "b": 9.891, "c": 10.291, "alpha": 94.08, "beta": 97.98, "gamma": 90.57}, "sites": [["N", "2i", 0.1504, 0.0557, 0.1905], ["H", "2i", 0.0593, 0.4176, 0.3471], ["H", "2i", -0.0084, 0.0608, 0.2485], ["H", "2i", 0.0974, 0.6247, 0.2287], ["H", "2i", 0.066, 0.4841, 0.9037], ["H", "2i", 0.1059, 0.1194, 0.114], ["H", "2i", 0.1583, 0.9579, 0.1508], ["H", "2i", 0.1839, 0.6761, 0.7683], ["H", "2i", 0.2618, 0.579, 0.4858], ["H", "2i", 0.3118, 0.3953, 0.6527], ["H", "2i", 0.3384, 0.0826, 0.2482], ["H", "2i", 0.32, 0.7267, 0.0068], ["H", "2i", 0.4676, 0.3408, 0.4013], ["H", "2i", 0.5032, 0.4904, 0.7888], ["Zn", "2i", 0.3504, 0.1116, 0.6288], ["C", "2i", 0.1068, 0.4073, 0.827], ["C", "2i", 0.1658, 0.5988, 0.6859], ["C", "2i", 0.292, 0.4681, 0.7362], ["C", "2i", 0.3041, 0.6498, 0.5732], ["P", "2i", 0.1809, 0.8135, 0.5288], ["P", "2i", 0.2347, 0.2608, 0.9079], ["O", "2i", 0.001, 0.2097, 0.9785], ["O", "2i", 0.1406, 0.1914, 0.4827], ["O", "2i", 0.2666, 0.8484, 0.3973], ["O", "2i", 0.3039, 0.9155, 0.6441], ["O", "2i", 0.3391, 0.1554, 0.8126], ["O", "2i", 0.5044, 0.6924, 0.986]], "relaxed_in": "r²SCAN+rVV10", "starting_structure": "a measured one from the Crystallography Open Database"}, "ground_state": {"method": "r²SCAN+rVV10", "program": "dft", "energy_above_hull_meV_per_atom": 24, "band_gap_eV": 5.54, "magnetic_order": "none"}, "notes_on_the_results": {"notes": ["Spin–orbit coupling doesn't change the gap in r²SCAN on this structure, and so is taken not to change HSE06's."], "on_the_method": {"known_error": "In our tests on 19 crystals other than halides to which it gave over 6 eV, HSE06 missed the measured gap, mostly an edge of absorption, by 0.65 eV on average, and was usually too narrow."}}, "run_times": {"this_property": ["HSE06 single point with band energies (54 atoms, 12 k-points, bands at 5 k-points): 45 s on 16 vCPUs (AMD EPYC).", "r²SCAN single point, 2 runs (54 atoms): 7 s (20 k-points) and 20 s (84 k-points) on 16 vCPUs (AMD EPYC).", "r²SCAN single point with band energies, 2 runs (54 atoms, 20 k-points): 13 s (bands at 23 k-points) and 27 s (bands at 87 k-points) on 16 vCPUs (AMD EPYC).", "r²SCAN+SOC single point with band energies (54 atoms, 20 k-points, with a search for the band edges over many further k-points): 35 s on 16 vCPUs (AMD EPYC).", "Together these used 39 vCPU-minutes.", "Of these, the runs added for a study of the band edges with spin–orbit coupling (methods run: r²SCAN, r²SCAN+SOC) used 27 vCPU-minutes.", "A calculation may also rest on runs that weren't added for it."]}}